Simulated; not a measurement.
{"material": "amorphous SiO₂/largely crystalline HfO₂ with an oxide layer of 75% B and 25% Sm", "family": "dipole layers between amorphous silica and largely crystalline hafnia", "design": {"dopant": "Sm", "codopant": "B", "share": 75}, "added_cations_1e14_per_cm2": {"B": 5.44, "Sm": 1.81}, "method": "Learned potentials made this structure. NEP89 quenched the two films, and PET-MAD relaxed them, and then, with every mass set to 25 u, melted the middle of the stack at 5000 K, held it at 3200 K for 4.5 ps, cooled it to 1400 K in 9 ps and then to 100 K, and relaxed it. r²SCAN in our DFT code at 500 eV (PAW, Γ point, dipole correction) then relaxed it for up to 12 steps, towards 0.12 eV/Å. Atoms tagged 0 stayed where the potentials put them, and those tagged 2 moved as one body. The undoped stacks' and crystalline oxides' values were calculated beforehand in our DFT code, with the same PAW files. A threshold shift is the vacuum step of a blank, which is the same stack with a layer of HfO₂, less this stack's. The learned potential is poor for open 4f shells, so it melted Y in place of Sm, and only the DFT relaxation tells the two apart. There Sm is trivalent, with its 4f electrons held in the core, so their levels are left out of the gap.", "check_against_measurements": "This method missed its check: for six elements, differences between mean shifts were 0.32 V off, where 0.25 was allowed and predicting no change gives 0.44. That supports a large change's direction, and not its size. The other quantities are unchecked. No measured shift was compared for B. No measured shift was compared for Sm.", "limits": "There is no silicon channel, gate metal or fixed charge, and the layer was put at the interface by hand. The potentials have no explicit long-range electrostatics. PET-MAD's energies favour large dipoles more than r²SCAN's do, so it probably exaggerates differences between layers. The slab's free faces can set its gap. The melt's height is fixed by an assumed volume for each oxide, which the added thickness mostly repeats.", "note": "This is one small glass. Its step scatters from glass to glass by 0.6 to 1.2 V, depending on the layer, so only the mean of many is a prediction. A state's shares are as our DFT code divides it among the atoms, and another division would give other shares.", "caution": "Some of these results are doubtful; see the notes after them.", "zero_of_the_shifts": "The blank only adds HfO₂ to HfO₂, which should shift nothing, yet its vacuum step lies 0.26 ± 0.05 V from that of the stack with no layer, for an unknown cause. So the zero of these shifts is unsure by about that much, and those from the blank were mostly more negative than the measured ones. This layer's mean shift is negative from the blank and positive from the stack with no layer, so the calculation doesn't show which way it moves a threshold.", "threshold_shift_of_all_cells_V": {"mean": -0.208, "standard_error": 0.078, "cells": 127, "mean_from_the_stack_with_no_layer": 0.052}, "r2SCAN": {"vacuum_step_hafnia_less_silica_eV": -1.223, "slab_gap_eV": 4.311, "highest_filled_state_shares": {"O": 0.95, "Si": 0.0, "Hf": 0.05, "B": 0.0, "Sm": 0.0}, "lowest_empty_state_shares": {"O": 0.42, "Si": 0.0, "Hf": 0.58, "B": 0.0, "Sm": 0.0}, "threshold_shift_V": 0.168, "largest_force_left_eV_per_angstrom": 0.088, "dopants": {"B": {"effective_coordination_number": 2.96, "oxygen_bond_angstrom": 1.368, "share_of_its_oxygens_on_Si": 0.29, "share_of_its_oxygens_on_Hf": 0.59}, "Sm": {"effective_coordination_number": 5.8, "oxygen_bond_angstrom": 2.336, "share_of_its_oxygens_on_Si": 0.33, "share_of_its_oxygens_on_Hf": 0.67}}, "Si_O_Si_bridges": 44, "oxygens_on_one_Si": 8, "O_O_bonds": 0}, "structure_from_the_learned_potentials": {"cell_angstrom": [10.5, 10.5, 29.0], "elements": "O Si O O O Si Si Si Si O O Si O O Si O O Si O O O Si O O O O O Si Si Si O O O O O Si O Si O Si O O O Si Si O O O Si Si O O Si O Si O O O O O O Si O O Si O O O O O O Si Hf O O Hf O Hf O Hf O O Hf O Hf O O O O O Hf Hf Hf O O Hf O O O Hf O Hf O Hf O O O O Hf Hf Hf Hf O Hf O O O Hf O O O O O Hf O Hf O O O O Hf O O O O Hf O O O O O Hf O O O B O B B Sm O O B B O O O O Sm B O O O O", "tags": "00010110100001111010110111100011010001011100000110011110100001100101011122221121112222111111222122112222111122111222211221212211111221112122221111111111111111111111", "positions_angstrom": [[9.705, 2.914, 5.409], [5.353, 4.503, 6.82], [2.316, 9.972, 5.934], [5.995, 3.689, 10.772], [0.91, 6.389, 7.749], [10.438, 6.958, 11.386], [6.969, 9.818, 10.788], [0.956, 6.766, 6.15], [4.04, 6.964, 12.484], [6.154, 0.969, 8.015], [7.594, 1.298, 5.847], [10.492, 2.656, 8.559], [0.578, 3.699, 7.464], [7.759, 8.682, 9.968], [4.804, 2.613, 11.126], [1.217, 7.054, 10.305], [2.331, 9.979, 10.162], [9.18, 1.547, 6.185], [5.464, 6.422, 12.882], [6.654, 5.392, 6.44], [0.99, 4.044, 11.751], [2.885, 9.396, 11.554], [1.204, 1.643, 8.937], [1.631, 8.862, 12.483], [9.289, 7.904, 12.155], [5.309, 1.7, 12.37], [8.805, 4.437, 12.101], [7.882, 5.614, 7.446], [3.874, 9.891, 6.47], [2.011, 6.292, 8.935], [0.37, 6.216, 12.816], [6.662, 6.185, 10.259], [5.508, 2.968, 6.303], [3.045, 5.796, 11.979], [10.183, 0.298, 5.836], [0.75, 9.684, 6.399], [4.953, 0.424, 5.767], [7.933, 7.123, 9.706], [9.308, 1.839, 7.784], [2.436, 4.52, 11.223], [10.341, 10.446, 10.486], [3.45, 3.328, 11.567], [0.666, 5.363, 5.327], [6.073, 1.426, 6.45], [3.725, 6.947, 6.632], [9.153, 5.271, 6.601], [5.13, 4.514, 8.441], [2.348, 4.857, 9.618], [9.954, 3.542, 11.466], [10.303, 4.247, 6.142], [4.221, 5.457, 6.175], [9.88, 3.378, 9.844], [1.037, 0.068, 9.387], [9.196, 10.287, 13.007], [6.327, 4.702, 9.564], [3.804, 10.355, 8.034], [7.895, 0.65, 10.869], [2.442, 7.147, 5.696], [4.506, 8.368, 6.395], [0.769, 9.697, 8.032], [0.193, 8.203, 5.933], [8.354, 8.912, 13.057], [6.915, 9.206, 12.295], [7.91, 7.113, 8.096], [4.909, 0.551, 8.984], [3.932, 8.166, 11.367], [7.689, 4.542, 8.667], [4.384, 1.835, 9.772], [3.37, 6.848, 8.229], [5.538, 10.066, 10.108], [9.298, 6.452, 10.285], [9.363, 0.622, 11.604], [0.998, 6.618, 23.234], [0.99, 2.616, 21.666], [0.998, 5.142, 21.851], [4.496, 1.364, 23.247], [6.9, 1.437, 19.234], [4.9, 9.832, 15.97], [2.748, 5.468, 23.667], [0.714, 5.496, 19.48], [7.522, 8.08, 18.358], [1.224, 8.152, 14.777], [6.246, 4.028, 22.14], [6.248, 0.216, 23.673], [0.995, 1.361, 23.246], [7.994, 10.395, 21.852], [6.885, 4.269, 19.902], [3.212, 4.97, 16.843], [2.783, 0.855, 19.821], [9.197, 7.149, 16.532], [1.543, 4.133, 16.084], [4.745, 1.294, 19.629], [7.997, 6.617, 23.237], [4.493, 7.865, 21.659], [0.996, 10.396, 21.845], [9.671, 8.195, 18.144], [2.745, 2.658, 23.621], [7.992, 2.618, 21.661], [4.517, 3.022, 18.835], [8.223, 2.908, 19.313], [6.249, 7.907, 23.614], [7.996, 1.366, 23.245], [4.497, 10.392, 21.858], [2.746, 4.026, 22.145], [9.968, 3.889, 20.022], [7.313, 5.744, 17.579], [2.39, 6.34, 19.023], [3.571, 0.116, 12.352], [6.246, 9.279, 22.142], [9.746, 9.282, 22.131], [7.1, 7.428, 16.165], [8.905, 5.036, 16.448], [7.48, 5.567, 15.1], [4.497, 6.612, 23.242], [2.74, 7.91, 23.612], [9.739, 2.662, 23.623], [7.992, 7.867, 21.652], [1.316, 2.108, 19.704], [9.899, 9.425, 19.956], [9.748, 5.473, 23.665], [4.496, 5.141, 21.851], [0.377, 5.082, 17.46], [9.747, 7.913, 23.602], [3.855, 4.942, 18.775], [4.493, 2.614, 21.662], [2.745, 9.278, 22.137], [1.441, 2.631, 17.734], [1.204, 0.382, 17.154], [5.991, 9.646, 20.039], [2.319, 3.949, 19.974], [6.898, 10.067, 18.375], [9.748, 0.218, 23.662], [6.247, 5.466, 23.665], [9.887, 1.333, 19.607], [5.011, 0.291, 17.771], [7.135, 6.282, 19.462], [2.742, 0.216, 23.666], [5.232, 6.278, 19.216], [7.996, 5.145, 21.849], [0.999, 7.867, 21.648], [6.243, 2.659, 23.616], [9.745, 4.03, 22.146], [6.855, 9.536, 16.346], [1.918, 5.489, 14.572], [8.988, 10.276, 18.045], [0.652, 5.557, 13.99], [1.674, 2.179, 15.513], [1.952, 8.271, 13.695], [9.613, 0.047, 19.25], [2.798, 7.171, 16.009], [9.57, 6.645, 19.402], [4.89, 0.357, 14.304], [4.598, 0.709, 13.03], [1.735, 9.625, 17.007], [8.624, 3.342, 17.441], [7.878, 8.0, 14.284], [3.29, 7.717, 13.791], [10.277, 4.802, 14.807], [7.529, 5.93, 12.994], [1.471, 1.652, 16.734], [2.96, 9.426, 16.446], [5.04, 7.756, 16.031], [1.074, 8.547, 17.507], [9.895, 2.042, 12.073]]}, "structure_after_r2SCAN": {"cell_angstrom": [10.5, 10.5, 29.0], "elements": "O Si O O O Si Si Si Si O O Si O O Si O O Si O O O Si O O O O O Si Si Si O O O O O Si O Si O Si O O O Si Si O O O Si Si O O Si O Si O O O O O O Si O O Si O O O O O O Si Hf O O Hf O Hf O Hf O O Hf O Hf O O O O O Hf Hf Hf O O Hf O O O Hf O Hf O Hf O O O O Hf Hf Hf Hf O Hf O O O Hf O O O O O Hf O Hf O O O O Hf O O O O Hf O O O O O Hf O O O B O B B Sm O O B B O O O O Sm B O O O O", "tags": "00010110100001111010110111100011010001011100000110011110100001100101011122221121112222111111222122112222111122111222211221212211111221112122221111111111111111111111", "positions_angstrom": [[9.705, 2.914, 5.409], [5.353, 4.503, 6.82], [2.316, 9.972, 5.934], [6.007, 3.722, 10.761], [0.91, 6.389, 7.749], [10.452, 7.069, 11.33], [7.006, 9.868, 10.764], [0.956, 6.766, 6.15], [4.037, 7.029, 12.465], [6.154, 0.969, 8.015], [7.594, 1.298, 5.847], [10.492, 2.656, 8.559], [0.578, 3.699, 7.464], [7.743, 8.73, 9.9], [4.813, 2.65, 11.092], [1.202, 7.102, 10.241], [2.351, 10.014, 10.149], [9.18, 1.547, 6.185], [5.441, 6.439, 12.857], [6.654, 5.392, 6.44], [1.015, 4.11, 11.757], [2.921, 9.459, 11.546], [1.204, 1.643, 8.937], [1.674, 8.928, 12.473], [9.461, 8.181, 12.018], [5.362, 1.75, 12.319], [8.796, 4.339, 12.061], [7.882, 5.614, 7.446], [3.874, 9.891, 6.47], [2.011, 6.292, 8.935], [0.286, 6.291, 12.745], [6.63, 6.221, 10.223], [5.508, 2.968, 6.303], [3.03, 5.885, 11.913], [10.183, 0.298, 5.836], [0.75, 9.684, 6.399], [4.953, 0.424, 5.767], [7.905, 7.165, 9.693], [9.308, 1.839, 7.784], [2.457, 4.566, 11.213], [10.342, 10.434, 10.466], [3.481, 3.388, 11.569], [0.666, 5.363, 5.327], [6.073, 1.426, 6.45], [3.725, 6.947, 6.632], [9.153, 5.271, 6.601], [5.13, 4.514, 8.441], [2.338, 4.859, 9.605], [10.007, 3.545, 11.443], [10.303, 4.247, 6.142], [4.221, 5.457, 6.175], [9.915, 3.423, 9.823], [1.043, 0.072, 9.383], [9.188, 10.428, 13.043], [6.327, 4.723, 9.55], [3.804, 10.355, 8.034], [7.935, 0.697, 10.854], [2.442, 7.147, 5.696], [4.506, 8.368, 6.395], [0.769, 9.697, 8.032], [0.193, 8.203, 5.933], [8.451, 8.998, 13.006], [6.99, 9.216, 12.255], [7.91, 7.113, 8.096], [4.909, 0.551, 8.984], [3.961, 8.227, 11.341], [7.689, 4.542, 8.667], [4.382, 1.856, 9.75], [3.37, 6.848, 8.229], [5.555, 10.109, 10.129], [9.224, 6.484, 10.366], [9.408, 0.657, 11.59], [1.358, 6.878, 23.04], [1.35, 2.876, 21.472], [1.358, 5.401, 21.656], [4.856, 1.624, 23.052], [7.211, 1.626, 19.004], [5.075, 9.884, 15.882], [3.108, 5.727, 23.472], [1.058, 5.663, 19.195], [7.754, 8.243, 18.261], [1.267, 8.243, 14.768], [6.605, 4.287, 21.946], [6.608, 0.475, 23.478], [1.354, 1.62, 23.052], [8.354, 10.654, 21.658], [7.172, 4.444, 19.769], [3.481, 4.892, 16.542], [3.08, 1.043, 19.69], [9.393, 7.273, 16.402], [1.766, 4.162, 15.844], [5.057, 1.39, 19.489], [8.356, 6.876, 23.042], [4.852, 8.124, 21.464], [1.356, 10.656, 21.65], [9.87, 8.343, 17.986], [3.105, 2.917, 23.426], [8.351, 2.877, 21.466], [4.84, 3.108, 18.622], [8.528, 3.075, 19.184], [6.608, 8.167, 23.42], [8.355, 1.625, 23.05], [4.857, 10.652, 21.663], [3.106, 4.285, 21.95], [10.332, 4.079, 19.815], [7.578, 5.877, 17.501], [2.71, 6.472, 18.524], [3.606, 0.189, 12.322], [6.606, 9.539, 21.948], [10.105, 9.541, 21.936], [7.258, 7.508, 16.071], [9.134, 5.17, 16.305], [7.614, 5.657, 15.052], [4.856, 6.872, 23.047], [3.1, 8.17, 23.417], [10.098, 2.921, 23.428], [8.352, 8.127, 21.457], [1.607, 2.287, 19.538], [10.203, 9.633, 19.773], [10.107, 5.732, 23.47], [4.855, 5.4, 21.657], [0.682, 5.254, 17.197], [10.106, 8.172, 23.407], [4.166, 4.967, 18.454], [4.852, 2.873, 21.467], [3.104, 9.538, 21.942], [1.687, 2.79, 17.567], [1.398, 0.525, 17.139], [6.289, 9.916, 19.863], [2.656, 4.173, 19.745], [7.181, 10.251, 18.16], [10.107, 0.477, 23.468], [6.606, 5.725, 23.47], [10.181, 1.521, 19.414], [5.256, 0.408, 17.631], [7.322, 6.453, 19.333], [3.101, 0.475, 23.471], [5.449, 6.38, 18.996], [8.355, 5.404, 21.655], [1.358, 8.126, 21.454], [6.603, 2.918, 23.421], [10.104, 4.289, 21.951], [7.064, 9.622, 16.183], [1.988, 5.583, 14.383], [9.254, 10.446, 17.861], [0.708, 5.599, 13.855], [1.845, 2.184, 15.36], [2.004, 8.353, 13.695], [9.905, 0.234, 19.049], [2.845, 7.23, 16.11], [9.945, 6.819, 19.241], [5.022, 0.378, 14.214], [4.666, 0.752, 12.97], [1.931, 9.78, 16.939], [8.926, 3.5, 17.322], [8.026, 8.029, 14.193], [3.34, 7.805, 13.772], [10.379, 4.787, 14.65], [7.566, 5.954, 12.879], [1.666, 1.756, 16.619], [3.127, 9.605, 16.332], [5.207, 7.836, 16.013], [1.292, 8.689, 17.438], [10.051, 2.039, 12.015]]}, "notes_on_the_results": {"known_limit": "Where our DFT code holds a lanthanide's 4f shell in the core, it uses pslibrary's PAW files with an added f projector. That projector was set by agreement with VASP, so a repeat in VASP isn't wholly independent. "}, "run_times": ["melt and quench of 2 cells with the learned potential PET-MAD, 64 runs (164 atoms): 2,184 to 7,458 s each on 4 vCPUs (AMD EPYC, Intel Xeon).", "r²SCAN relaxation in our DFT code, 128 runs (164 atoms): 127 to 865 s each on 16 vCPUs (AMD EPYC, Intel Xeon).", "HSE06 single point in our DFT code, 4 runs (164 atoms): 640 to 742 s each on 16 vCPUs (AMD EPYC, Intel Xeon)."]}